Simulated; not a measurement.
{"formula": "Sr4Ru3O10", "space_group": "I4/mmm", "property": "plasma frequency and Fermi velocity", "method": {"name": "r²SCAN", "program": "The DFT code and BoltzTraP2 26.3.1", "known_error": "In our tests on 28 metals, its plasma frequencies missed the measured ones by 13% in the median and were mostly too high, most of all in the magnets Fe and FeSn, at 1.7 and 2.6 times the measured."}, "notes": ["BoltzTraP2 interpolated the bands from 245 irreducible k-points. The sums over the Fermi surface are at 300 K, without spin–orbit coupling. The plasma frequency is Drude's, unscreened. All electrons are taken to have one mean free path λ, which isn't calculated. Correlations that make electrons heavier are left out.", "These are the figures of the magnetic order that is given, and can change much with that order.", "The remaining notes are on the crystal's structure and ground state.", "Without a U, r²SCAN can turn an insulating oxide or halide with moments into a metal.", "r²SCAN can give a metal moments that are too large, or that the real one lacks, and can choose the wrong order."], "caution": "The crystal's structure or ground state is in some doubt; see the notes after the results.", "values": {"plasma_frequency_eV": 2.92, "rms_fermi_velocity_1e5_m_per_s": 4.91, "resistivity_times_mean_free_path_1e-16_ohm_m2": 29.0, "lowest_plasma_frequency_eV": 0.43, "highest_plasma_frequency_eV": 3.56, "resistivity_times_mean_free_path_along_best_axis_1e-16_ohm_m2": 19.5, "resistivity_times_mean_free_path_along_worst_axis_1e-16_ohm_m2": 990, "spin_polarisation_of_current_percent": -86}, "structure": {"cell": {"a": 3.929, "c": 28.294}, "sites": [["Sr", "4e", 0, 0, 0.2975], ["Sr", "4e", 0, 0, 0.4309], ["Ru", "2a", 0, 0, 0], ["Ru", "4e", 0, 0, 0.1407], ["O", "4c", 0, 0.5, 0], ["O", "4e", 0, 0, 0.0691], ["O", "4e", 0, 0, 0.2113], ["O", "8g", 0, 0.5, 0.1393]], "relaxed_in": "r²SCAN", "starting_structure": "a calculated one from the Alexandria database"}, "ground_state": {"method": "r²SCAN", "program": "dft", "energy_above_hull_meV_per_atom": 11, "magnetic_order": "ferromagnetic", "kind_of_order_is_decided_in_this_method": false}, "notes_on_the_results": {"notes": ["The plasma frequency is 3.56 eV in the ab plane and 0.43 along c, with a root mean square of 2.92.", "The resistivity times λ is 19.5 × 10⁻¹⁶ Ω m² in the ab plane and 990 along c, with a harmonic mean of 29.0.", "The mean plasma frequency is 0.78 eV for the majority spin and 2.81 eV for the minority spin, which add in squares. In these sums the two spins have 0.01 and 0.16 states per eV and atom, with root-mean-square velocities of 4.97 and 4.91 × 10⁵ m/s. With one relaxation time, the current's spin polarisation is 86%, in favour of the minority spin.", "The remaining notes are on the crystal's structure and ground state.", "The crystal lies 11 meV per atom above another structure of this formula, a measured one (COD 1531229) in space group Cmce.", "The magnetic order is undecided, since the lowest states are too close to rank with confidence.", "The ground state leaves out spin–orbit coupling, which is strong on Ru, and can change or remove the moments, and with them the order and any gap."]}, "run_times": {"this_property": ["r²SCAN single point with band energies, 5 runs (17 atoms, 400 k-points, spin-polarised): from 24 s (bands at 119 k-points) to 55 s (bands at 320 k-points) on 16 vCPUs (AMD EPYC), summing to 3.1 min.", "BoltzTraP2, band interpolation and Boltzmann transport, 3 runs (17 atoms): from 6 s (17 bands, 45 irreducible k-points) to 10 s (18 bands, 245 irreducible k-points) on 4 vCPUs (Intel Xeon), summing to 24 s.", "Together these used 51 vCPU-minutes."]}}